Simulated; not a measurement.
{"formula": "Ca3CdBr8", "space_group": "R-3m", "property": "relaxed structure and formation energy", "method": {"name": "r²SCAN+rVV10", "program": "dft", "known_error": "On layered crystals in our tests, it missed measured formation enthalpies by 0.08 eV per atom and volumes by 1.9% on average. Its competing phases and elements may have used any of our builds. Put on one zero, their energies agreed within 0.13 meV per atom in nine of ten, but about one magnetic run in fifty ended in another state."}, "notes": ["A learned potential took the relaxation's first steps, and DFT finished it. No distortion of lower symmetry was looked for, except any that an order of spins or orbitals brings, so the crystal may be unstable against one.", "The hull is built from a list of measured and predicted phases of these elements, in the same method. Most of those were relaxed by a learned potential and then loosely by DFT, which in a few left the potential's cell as it was.", "A label such as Ca1 counts that element's sites, in the structure's order.", "The formation energy is relative to fcc Ca, hcp Cd and solid Br₂.", "The gap of a halide in r²SCAN+rVV10 is typically 25 to 35% too narrow, by our tests."], "structure": {"cell": {"a": 4.154, "c": 75.154}, "sites": [["Ca", "3a", 0, 0, 0], ["Ca", "6c", 0, 0, 0.4177], ["Cd", "3b", 0, 0, 0.5], ["Br", "6c", 0, 0, 0.0631], ["Br", "6c", 0, 0, 0.147], ["Br", "6c", 0, 0, 0.2278], ["Br", "6c", 0, 0, 0.3121]], "relaxed_in": "r²SCAN+rVV10", "before_relaxation": {"source": "a calculated one, made by putting other elements into a structure from the Materials Project or the Crystallography Open Database and relaxing it with the learned potential PET-OMat", "space_group": "R-3m", "cell": {"a": 4.239, "c": 82.8}, "sites": [["Ca", "3a", 0, 0, 0], ["Ca", "6c", 0, 0, 0.4168], ["Cd", "3b", 0, 0, 0.5], ["Br", "6c", 0, 0, 0.0642], ["Br", "6c", 0, 0, 0.1487], ["Br", "6c", 0, 0, 0.2308], ["Br", "6c", 0, 0, 0.3142]]}}, "values": {"formation_energy_eV_per_atom": -1.978, "energy_above_hull_meV_per_atom": 8, "cohesive_energy_eV_per_atom": 3.63, "band_gap_eV": 3.63, "gap_is_direct": true, "least_direct_gap_eV": 3.63, "density_g_per_cm3": 3.87, "volume_Å3_per_atom": 31.19, "magnetic_order": "none", "dimensions_of_bonding": 2, "is_polar": false, "nearest_neighbours_Å": {"Cd–Br": 2.82, "Ca–Br": 2.88}, "neighbours": {"Ca1 and Ca2": "6 Br at 2.88 Å [CaBr₆ octahedron]", "Cd": "6 Br at 2.82 Å [CdBr₆ octahedron, angles 85 to 95°]", "Br1, Br3 and Br4": "3 Ca at 2.88 Å", "Br2": "3 Cd at 2.82 Å"}, "lowest_mixture_of_other_formulas": [{"formula": "CaBr2", "space_group": "R-3m", "share_of_atoms": 0.75, "formation_energy_eV_per_atom": -2.298, "structure_is_from": "Alexandria"}, {"formula": "CdBr2", "space_group": "P6_3mc", "share_of_atoms": 0.25, "formation_energy_eV_per_atom": -1.048, "structure_is_from": "the Materials Project"}], "energy_above_that_mixture_meV_per_atom": 8}, "notes_on_the_results": {"notes": ["Through its 6 Br, each Ca shares edges with 6 Ca. Through its 6 Br, Cd shares edges with 6 Cd.", "The strongest bonds, judged by their lengths, form layers, and the shortest contact between those is Br–Br at 3.93 Å.", "The CaBr₂ in the mixture lies 7 meV per atom below a measured form, which is in space group Pnnm (COD 4031227).", "No other structure of this formula was found to lie lower.", "No moments survive from a start with parallel spins.", "The band gap is direct, at Γ."]}, "run_times": {"relaxation_and_ground_state": ["r²SCAN+rVV10 single point (12 atoms, 49 k-points, spin-polarised): 24 s on 4 vCPUs (Intel Xeon).", "r²SCAN+rVV10 relaxation, 2 runs (12 atoms): 5 s (121 k-points, 2 steps) and 16 s (49 k-points, 7 steps) on 16 vCPUs (Intel Xeon).", "r²SCAN+rVV10 single point with band energies (12 atoms, 49 k-points, bands at 29 k-points): 10 s on 16 vCPUs (Intel Xeon).", "r²SCAN+rVV10 single point with band energies (12 atoms, 49 k-points, bands at 6 k-points): 11 s on 4 vCPUs (Intel Xeon).", "Together these used 11 vCPU-minutes."]}}